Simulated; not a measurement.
{"formula": "InSbTe3", "space_group": "Pnma", "property": "band gap under pressure", "method": {"name": "r²SCAN+rVV10, from cells of slightly less and more volume with the shape and atoms relaxed, at 0 K", "program": "dft", "known_error": "In our tests of r²SCAN on nine mostly stiff crystals without moments, the gap's dE/d ln V was on average 1.0 eV from the measured one and its dE/dP 7 meV per GPa, though a soft crystal's error per GPa can be many times that."}, "notes": ["Its molecules, chains or layers are only weakly bound to one another, so the modulus, and any slope per GPa, is rough.", "The slopes leave out spin–orbit coupling, which can change them.", "The remaining notes are on the crystal's structure and ground state.", "Without spin–orbit coupling, a narrow gap in r²SCAN+rVV10 of a compound of Sb, Te, Hg or Tl can be too wide as well as too narrow."], "caution": "Some of these results are doubtful; see the notes after them.", "values": {"gap_slope_with_pressure_meV_per_GPa": null, "gap_slope_with_log_volume_eV": null, "least_direct_gap_slope_with_log_volume_eV": null, "hydrostatic_bulk_modulus_GPa": 16.2}, "structure": {"cell": {"a": 10.872, "b": 4.399, "c": 14.585}, "sites": [["In", "4c", 0.1014, 0.25, 0.0734], ["Sb", "4c", 0.0293, 0.25, 0.6233], ["Te", "4c", 0.0568, 0.25, 0.8817], ["Te", "4c", 0.1469, 0.25, 0.4532], ["Te", "4c", 0.2929, 0.25, 0.1949]], "relaxed_in": "r²SCAN+rVV10", "starting_structure": "a guess, made by putting other elements into another crystal's structure, and relaxing or resizing it with learned potentials"}, "ground_state": {"method": "r²SCAN+rVV10", "program": "dft", "energy_above_hull_meV_per_atom": 36, "band_gap_eV": 0.58, "band_gap_with_spin_orbit_eV": 0.5, "magnetic_order": "none"}, "notes_on_the_results": {"notes": ["With 2% less and more volume (steps of 0.02 in ln V), and the shape and atoms relaxed, the pressure changes by +0.31 and −0.34 GPa, which is a bulk modulus of 16.2 GPa. Each 1% of volume changes a by 0.70%, b by 0.13% and c by 0.17%.", "The r²SCAN+rVV10 gap changes by +20 meV when squeezed and by +18 meV when stretched. Those make no single slope. The squeezed side alone gives a dE/d ln V of −1.01 eV and the stretched side 0.90, and neither counts as a result.", "The least direct gap changes by −31 meV when squeezed and by +18 meV when stretched. Those make no single slope. The squeezed side alone gives a dE/d ln V of 1.55 eV and the stretched side 0.91, and neither counts as a result."]}, "run_times": {"this_property": ["r²SCAN+rVV10 relaxation in a fixed cell, 8 runs (20 atoms, 60 k-points): from 25 s (5 steps) to 96 s (8 steps) on 16 vCPUs, summing to 7.4 min.", "r²SCAN+rVV10 single point with band energies, 3 runs (20 atoms, 40 k-points): from 13 s (bands at 17 k-points) to 21 s (bands at 53 k-points) on 16 vCPUs (AMD EPYC), summing to 49 s.", "Together these used 2.2 vCPU-hours."]}}